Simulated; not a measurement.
{"formula": "ZnS2", "space_group": "Pa-3", "property": "relaxed structure and ground state", "method": {"name": "r²SCAN+D3", "program": "dft", "in_general": "The crystal is relaxed with density functional theory in a plane-wave PAW code, using r²SCAN+D3, with spin. That is r²SCAN, a meta-GGA functional, with the D3(BJ) correction for dispersion forces. DFT starts from a learned potential's guess (PET-MAD or PET-OMat) where that lies near the starting structure, and from the starting structure too where the guess goes far. A few collinear magnetic orders are tried wherever a moment survives, and the relaxation keeps the starting symmetry unless such an order lowers it. All this is at 0 K, for perfectly ordered crystals, without zero-point energy, spin–orbit coupling or a Hubbard U. D3 adds an attraction between pairs of atoms, whose strength goes by their elements and their numbers of neighbours. It is used with Becke–Johnson damping and without its three-body term. D4 has one, but its pair terms differ too, since they depend on charges and have other fitted numbers. In the binding between layers, chains or molecules, that difference outweighed the triples in about half of 38 crystals that we compared. For some elements the pairs' strength can change abruptly with the number of neighbours, which put steps of up to 75 meV per atom in the energies of their measured crystals as we scaled the cells. Such steps turned up with Cr, Mn, Fe, Co, Ni, Ge, Mo, Tc, Ru, Pd, In, Sn, W, Re, Tl and Pb, though seldom with some of them."}, "values": {"volume_Å3_per_atom": 17.22, "density_g_per_cm3": 4.16, "formation_energy_eV_per_atom": -0.534, "band_gap_eV": 1.81, "least_direct_gap_eV": 1.94, "magnetic_order": "none"}, "structure": {"cell": {"a": 5.912}, "sites": [["Zn", "4a", 0, 0, 0], ["S", "8c", 0.3991, 0.3991, 0.3991]], "relaxed_in": "r²SCAN+D3", "starting_structure": "a calculated one from the Materials Project", "before_relaxation": {"space_group": "Pa-3", "cell": {"a": 5.945}, "sites": [["Zn", "4a", 0, 0, 0], ["S", "8c", 0.3998, 0.3998, 0.3998]]}}, "notes_on_the_results": {"notes": ["Relaxed ZnS₂: space group Pa-3, 12 atoms in the primitive cell, 17.22 Å³ per atom, 4.16 g/cm³", "Neighbours: Zn has 6 S at 2.51 Å [ZnS₆ octahedron, angles 87 to 93°]. S has 1 S at 2.07 Å and 3 Zn at 2.51 Å.", "Formation energy: −0.534 eV per atom, from hcp Zn (space group P6_3/mmc) and orthorhombic S₈ (space group Fddd).", "Magnetism: no moments survive from a start with parallel spins.", "Band gap (r²SCAN+D3): 1.81 eV, indirect, from Γ to a point near k = (0.24, 0.24, 0.24). The least direct gap is 1.94 eV, at Γ. Here k is in the reciprocal axes of the conventional cell."]}, "run_times": {"this_calculation": ["r²SCAN+D3 single point, 2 runs (12 atoms): 6 s (54 k-points, spin-polarised) and 7 s (250 k-points) on 4 vCPUs.", "r²SCAN+D3 relaxation (12 atoms, 54 k-points, 5 steps): 5 s on 4 vCPUs (AMD EPYC).", "r²SCAN+D3 single point with band energies, 3 runs (12 atoms, 54 k-points): from 4 s (bands at 9 k-points) to 5 s (bands at 7 k-points) on 4 vCPUs, summing to 14 s.", "s-dftd3, D3 dispersion energies at several volumes (12 atoms): 2 s on 4 vCPUs (AMD EPYC).", "Together these used 2.3 vCPU-minutes."]}}